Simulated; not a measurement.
{"formula": "MgSiN2", "space_group": "Pna2_1", "property": "point defect", "of": {"defect": "Fe on Mg's site"}, "method": {"name": "HSE06 supercell at one k-point, with the atoms held where r²SCAN left them after a search in PBEsol, and corrected for its size", "program": "VASP 6.6.1, with our DFT code for the band gap and the permittivities, and pydefect 0.10.1 for the correction", "known_error": "Twelve levels of V to Ni in five semiconductors, none an oxide or halide, lay 0.2 eV too near the valence band on average and up to 0.75."}, "notes": ["Charges from +4 to −4 were calculated, in a supercell of 64 atoms whose images lie 9.7 Å apart. There, at one mean-value k-point, away from Γ, VASP relaxed 43 defect structures with PBEsol, and then, with r²SCAN, the best at each charge that the defect held. A relaxation stops, often at its first step in the second functional, once it is predicted to gain under 4 meV more in the first or 8 meV in the second, and that gain is counted. One that runs out of steps may have up to 50 meV left. The size correction (after Kumagai and Oba) uses a static permittivity of 7.5 to 9.3 by axis.", "Where Fe has a partly filled d or f shell, its levels are less sure, since its structures and spins are r²SCAN's, and a hybrid too can misplace such a shell.", "An electron that might trap itself beside it wasn't sought. Only the nearest neighbours are listed, so longer bonds may be left out.", "The remaining notes are on the crystal's structure and ground state.", "The gap in r²SCAN is typically 20 to 30% too narrow, by our tests."], "caution": "Some of these results are doubtful; see the notes after them.", "structure": {"cell": {"a": 5.271, "b": 6.454, "c": 4.985}, "sites": [["Mg", "4a", 0.0846, 0.1228, 0], ["Si", "4a", 0.0701, 0.6255, 0.0124], ["N", "4a", 0.0484, 0.5953, 0.3594], ["N", "4a", 0.1094, 0.1557, 0.423]], "relaxed_in": "r²SCAN", "starting_structure": "a calculated one from the Materials Project"}, "values": {"host_band_gap_eV": 5.53, "stable_charges": [1, 0, -1], "transition_levels": [{"charges": "+1/0", "above_valence_band_eV": 1.63, "below_conduction_band_eV": 3.9}, {"charges": "0/-1", "above_valence_band_eV": 4.5, "below_conduction_band_eV": 1.03}]}, "ground_state": {"method": "r²SCAN", "program": "our DFT code", "energy_above_hull_meV_per_atom": 0, "magnetic_order": "none"}, "notes_on_the_results": {"notes": ["VASP then ran HSE06 on five of the defect's structures and on the perfect cell, with the atoms held. Those are the states that were stable in r²SCAN or might become so, and the hybrid hasn't tested any other charge. The valence-band top is the perfect cell's highest level, moved by r²SCAN's step from its k-point to the true top, and the gap of 5.5 eV is HSE06's by our DFT code.", "As the Fermi level rises through the gap, the defect's charge goes from +1 to 0, then −1. (+1/0) lies 1.63 eV above the valence-band top and 3.90 eV below the conduction-band bottom. (0/−1) lies 4.50 eV above the valence-band top and 1.03 eV below the conduction-band bottom.", "Counting from the valence-band top, the study from r²SCAN's energies, in the same gap, has (+1/0) at 2.08 eV; (0/−1) at 4.32 eV.", "At a charge of 0, with four unpaired electrons and 95% of the atoms' spin on one Fe, it has 4 N at 2.06 to 2.14 Å, where Mg had 4 N at 2.07 to 2.12 Å. At a charge of −1, with three unpaired electrons and 98% of the atoms' spin on one Fe, it has 4 N at 2.13 to 2.17 Å, where Mg had 4 N at 2.07 to 2.12 Å. At a charge of +1, with five unpaired electrons and 88% of the atoms' spin on one Fe, it has 4 N at 1.97 to 2.03 Å, where Mg had 4 N at 2.07 to 2.12 Å.", "HSE06 often makes so wide a gap too narrow, by a few tenths of an eV or, in the widest, by over 2 eV, so levels may lie further from one edge or both than is given, and one just inside the true gap may be missed.", "The remaining notes are on the crystal's structure and ground state.", "Learned potentials relaxed some other structures of this formula and put them higher, and DFT didn't calculate them, so one may still be lower."]}, "run_times": {"this_property": ["Our DFT code, r²SCAN single point (16 atoms, 72 k-points): 8 s on 4 vCPUs (Intel Xeon).", "Our DFT code, HSE06 single point with band energies (16 atoms, 36 k-points, bands at 1 k-point): 19 s on 16 vCPUs (AMD EPYC).", "Our DFT code, r²SCAN single point with band energies (16 atoms, 108 k-points, bands at 4 k-points): 9 s on 4 vCPUs (AMD EPYC).", "Our DFT code, r²SCAN DFPT Γ-point phonons, permittivity and Born charges with their ground state (16 atoms, 72 k-points, 288-point k-mesh for the field's response in a reduced basis): 4.5 min on 16 vCPUs (AMD EPYC).", "pydefect, finite-size charge corrections, 53 runs: 2 s each on 4 vCPUs, summing to 1.8 min.", "Its runs, timed or not, include those on the perfect crystal, and the semilocal search for the defect's structures."]}}